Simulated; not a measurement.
{"formula": "PrInO3", "space_group": "Pnma", "property": "point defect", "of": {"defect": "Cl on O's site", "site": ["O", "4c", 0.4526, 0.25, 0.6182]}, "method": {"name": "r²SCAN supercell at one k-point, searched from several starting structures in PBEsol, corrected for its size, and set against HSE06's band edges", "program": "VASP 6.6.1, with our DFT code for the band edges and the permittivity, and pydefect 0.10.1 for the correction", "known_error": "Twenty donors' levels were 0.15 eV from measured ones on average, but the seven deeper than 0.1 eV were 0.4 off and the worst 1.4; formation energies were 0.5 eV off for Schottky and Frenkel pairs, nearly all in halides, and a like calculation of neutral oxygen vacancies was 0.8 eV off."}, "notes": ["Charges from +1 to −1 were calculated, in a supercell of 80 atoms whose images lie 11.4 Å apart. There, at one mean-value k-point, away from Γ, VASP relaxed eleven defect structures with PBEsol, and then, with r²SCAN, the best at each charge that the defect held. A relaxation stops, often at its first step in the second functional, once it is predicted to gain under 4 meV more in the first or 8 meV in the second, and that gain is counted. One that runs out of steps may have up to 50 meV left. The size correction (after Kumagai and Oba) uses a static permittivity of 18 to 22 by axis. Of two sites it is on the one that is lowest at a charge of +1, by 0.07 eV in PBEsol. Its other charges were started only there, and on another site its levels may differ.", "Aligned by the mean electrostatic potential, HSE06's valence-band top lies 0.67 eV below r²SCAN's, and its conduction-band bottom 0.14 eV above r²SCAN's, whose gap is 3.40 eV with the supercell's settings. The 4f electrons of Pr are held in the core, so any band edge, level or trapping that they would bring is left out. Unless it is said below, a deep level stays put while those edges move, so its depth changes by that edge's shift.", "The competing phases have Pr only as trivalent, so a real phase with another valence could raise the defect's least cost.", "The remaining notes are on the crystal's structure and ground state.", "Pr is calculated as trivalent, with its 4f electrons held in the core, so their moment and levels are left out. Its PAW file is pslibrary's, regenerated with an added f projector that was set by agreement with VASP.", "Pr's filled 4f level can really lie above the anions' bands, and narrow the gap greatly.", "The gap in r²SCAN is usually too narrow, unless a real 4f level lies inside it."], "caution": "Some of these results are doubtful; see the notes after them.", "structure": {"cell": {"a": 5.958, "b": 8.205, "c": 5.676}, "sites": [["Pr", "4c", 0.0606, 0.25, 0.4812], ["In", "4a", 0, 0, 0], ["O", "4c", 0.4526, 0.25, 0.6182], ["O", "8d", 0.1971, 0.5618, 0.6945]], "relaxed_in": "r²SCAN", "starting_structure": "a calculated one from the Materials Project"}, "values": {"host_band_gap_eV": 4.21, "stable_charges": [1, 0], "transition_levels": [{"charges": "+1/0", "above_valence_band_eV": 4.19, "below_conduction_band_eV": 0.01, "kind": "shallow donor"}], "formation_energy_with_fermi_level_at_valence_band_top_eV": {"+1": -0.41, "0": 3.78}, "formation_energy_with_fermi_level_in_mid_gap_eV": 1.69, "growth_for_these_energies": {"favours_the_defect": "most", "chemical_potentials_from_elements_at_0_K_eV": {"Cl": -2.6, "O": -3.07}, "in_equilibrium_with": ["solid InO from Alexandria", "solid PrOCl from the Materials Project"]}}, "ground_state": {"method": "r²SCAN", "program": "our DFT code", "energy_above_hull_meV_per_atom": 0, "magnetic_order_without_4f_moments": "none"}, "notes_on_the_results": {"notes": ["The level (+1/0) is shallow: no deeper state of its electron was found by a search that began in PBEsol, and a hydrogen-like model with a calculated band mass of 0.41 free-electron masses binds it by roughly 0.014 eV.", "At a charge of +1, it has 2 In at 2.49 Å and 3 Pr at 2.66 to 3.53 Å, where O had 2 In at 2.18 Å and 3 Pr at 2.36 to 3.71 Å.", "At a charge of −1 the extra electrons spread widely from each of the search's usual starting structures that settled in PBEsol, whose conduction band lies too low. So four distorted starting structures were relaxed again at a k-point where that band lies 0.60 eV higher. None gave a settled structure with those electrons localised in the gap. A DX centre isn't ruled out.", "Cl₂ and O₂ are taken as no richer than at 1000 K and 1 bar, and all else is at 0 K. With the Fermi level less than 0.41 eV above the valence-band top its energy is below zero, so it would form until it had pushed the Fermi level back.", "Only the nearest neighbours are listed, so longer bonds may be left out. HSE06 often makes so wide a gap too narrow, by a few tenths of an eV or, in the widest, by over 2 eV, so levels may lie further from one edge or both than is given, and one just inside the true gap may be missed. The edges' error also passes into the formation energies of charged states, and of those with a shallow or localised carrier.", "The remaining notes are on the crystal's structure and ground state.", "Learned potentials relaxed some other structures of this formula and put them higher, and DFT didn't calculate them, so one may still be lower."]}, "run_times": {"this_property": ["Our DFT code, r²SCAN single point (20 atoms, 36 k-points): 7 s on 4 vCPUs (AMD EPYC 9R45).", "Our DFT code, HSE06 single point with band energies (20 atoms, 24 k-points, bands at 2 k-points): 57 s on 16 vCPUs (AMD EPYC).", "Our DFT code, r²SCAN single point with band energies (20 atoms, 64 k-points, bands at 4 k-points): 18 s on 4 vCPUs (Intel Xeon 6975P-C).", "Our DFT code, r²SCAN DFPT Γ-point phonons, permittivity and Born charges with their ground state (20 atoms, 36 k-points, 144-point k-mesh for the field's response in a reduced basis): 27 min on 4 vCPUs (Intel Xeon 6975P-C).", "pydefect, finite-size charge corrections, 11 runs: 2 to 3 s each on 4 vCPUs (AMD EPYC), summing to 24 s.", "Its runs, timed or not, include those on the perfect crystal, and any on an element, but not those behind its hull of competing phases."]}}